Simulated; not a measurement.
{"formula": "Mn(N2H4)(SO4)", "space_group": "Pccn", "property": "altermagnetism and spin splitting", "method": {"name": "r²SCAN", "program": "dft", "known_error": "Its classing of a given order agreed with a second analysis for all 137 antiferromagnets in our tests, and r²SCAN overstated the largest splitting by 40% in the one metal that we set against photoemission (Yang et al., arXiv:2405.12575)."}, "notes": ["In the calculated order, spins are opposed in all of the Mn–Mn pairs at 5.07 Å and in none at 5.54 Å. The real crystal's pattern can be another.", "The remaining notes are on the crystal's structure and ground state.", "r²SCAN can choose the wrong magnetic order, or give one to a crystal that really has none."], "caution": "The crystal's structure or ground state is in some doubt; see the notes after the results.", "values": {"is_altermagnet": true, "largest_spin_moment_within_a_sphere_μB": 4.24, "wave_type": "d", "mean_splitting_in_the_top_1_eV_of_filled_states_eV": 0.004, "mean_splitting_in_the_bottom_1_eV_of_empty_states_eV": 0.002, "largest_splitting_in_those_filled_states_eV": 0.023, "is_clearly_below_other_sorts_of_order": true, "best_other_order_less_best_altermagnet_meV_per_magnetic_atom": 0.5}, "structure": {"cell": {"a": 6.387, "b": 7.873, "c": 9.046}, "sites": [["Mn", "4a", 0, 0, 0], ["N", "8e", 0.2328, 0.6582, 0.0784], ["H", "8e", 0.1062, 0.6394, 0.0118], ["H", "8e", 0.1865, 0.6254, 0.1823], ["S", "4c", 0.25, 0.25, 0.2405], ["O", "8e", 0.0636, 0.2183, 0.1462], ["O", "8e", 0.2127, 0.0984, 0.8334]], "relaxed_in": "r²SCAN", "starting_structure": "a measured one from the Crystallography Open Database"}, "ground_state": {"method": "r²SCAN", "program": "dft", "energy_above_hull_meV_per_atom": 117, "magnetic_order": "antiferromagnetic"}, "notes_on_the_results": {"notes": ["It is an altermagnet, of d-wave type. No translation or inversion takes one spin's atoms to the other's, but a twofold rotation does. So the two spins' bands are split, with a sign that changes across two surfaces through Γ. Of the orders that were searched, the best that isn't an altermagnet lies 0.5 meV per Mn higher. That compares the best order of each sort on the structure and k-points of the search's rougher runs, and so leaves out what each gains by relaxing. An order that alternates from cell to cell is no altermagnet. For each of the 7 distinct ways to double the cell, the one that is most like this order was also run, with no atom moved from this order's own relaxed structure. The lowest of those, which alternates across the (001) planes, lies 0.5 meV per Mn higher. The energy that is given for the best other order counts the lowest of the doubled cells too.", "The splittings leave out spin–orbit coupling, and are between each band and the same band of the other spin at its k-point. A mean splitting is over a mesh of 251 k-points that is skewed to keep off the planes where symmetry allows no splitting. The largest splitting found in the top 1 eV of the filled states is 0.023 eV, between −0.08 and −0.06 eV from the valence top, at a point near k = (0, 0.25, 0.33). Bands are paired in order of energy, which understates a splitting where they cross. Here k is in the reciprocal axes of the conventional cell.", "The remaining notes are on the crystal's structure and ground state.", "Without a U, the gap in r²SCAN of a compound with moments on an open d shell can be several times too narrow."]}, "run_times": {"this_property": ["r²SCAN single point with band energies (48 atoms, 80 k-points, bands at 125 k-points, spin-polarised): 80 s on 16 vCPUs (Intel Xeon).", "r²SCAN single point, 8 runs (spin-polarised): from 17 s (48 atoms, 64 k-points) to 72 s (96 atoms, 32 k-points) on 16 vCPUs (AMD EPYC), summing to 6.7 min.", "Together these used 2.1 vCPU-hours."]}}